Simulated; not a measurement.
{"material": "amorphous Ge₄₉In₂₀Se₃₁", "family": "selector and phase-change alloys", "design": {"base": "Ge", "second": "Se", "second_percent": 31, "third": "In", "third_percent": 20, "fourth": null, "fourth_percent": 0}, "nominal_atomic_percent": {"Ge": 49.0, "In": 20.0, "Se": 31.0}, "method": "One cell of this glass, which learned potentials quenched from the melt and DFT then relaxed. One cell's values scatter about the glass's. The melts were cooled under a load, which was chosen to bring six trial glasses near their measured densities. So fast a quench leaves more disorder than a real glass has, and the composition may really crystallise or unmix. VASP then calculated the cells in r²SCAN+rVV10 at one k-point, without spin. A learned potential proposes how the ions follow a strain or a field, and directions in which it slides are pinned. That can leave one cell's modulus a fifth too high. The moduli are Voigt's averages, an upper bound. Neighbours are counted within 0.4 Å of the sum of their covalent radii but not across four-membered rings, and their means are over the atoms. The mean bond length averages each kind of bond's median. The formation energy is from the elements' crystals and molecules, with no correction. The electrons' responses are plain r²SCAN's. The spectrum is of independent electrons on a finer mesh, with the empty bands raised by HSE06's shift. Tauc's line is fitted where α is 100,000 to 400,000 per cm. The index is at 1550 nm, from that spectrum alone. The index leaves out the defects' absorption, below the Tauc gap or under 0.25 eV in r²SCAN. A nearly gapless cell's index can be a fifth from the others'.", "check_against_measurements": {"summary": "Against measurements on chalcogenide films and glasses, this method's mean error, and its root-mean-square error in a change, were: density 3% low and 4% (32 cases, and 1 with no value); Young's modulus 14% low and 20% (32 cases); index 7% high and 11% (18 cases); dielectric constant κ 4% high and 24% (8 cases, and 2 with no value); Tauc gap 22% low and 29% (27 cases). Over amorphous materials of all sorts, they were 1% high and 2% for 50 bond lengths, and 1% high and 13% for 53 coordination numbers. Between like materials the Tauc gap did no better than predicting no change. There were too few cases to judge dielectric constant κ. No formation energy or thermal conductivity was compared.", "properties": {"density": {"bar": "met", "least_change_taken_as_resolved": "10%"}, "Young's modulus": {"bar": "missed, with an error in a change of 20%, against a bar of 13% and 44% for predicting no change", "least_change_taken_as_resolved": "22%"}, "refractive index": {"bar": "missed, with an error in a change of 11%, against a bar of 3.5% and 22% for predicting no change", "least_change_taken_as_resolved": "13%"}, "mean bond length": {"bar": "missed, with an error in a change of 2.7% among films, against a bar of 2% and 22% for predicting no change", "least_change_taken_as_resolved": "4%"}, "mean coordination number": {"bar": "missed, with an error in a change of 13% (15% among films), against a bar of 10% and 69% for predicting no change", "least_change_taken_as_resolved": "17%"}}, "failed": {"Tauc gap, between like materials": "an error in a change of 29%, against a bar of 9% and 24% for predicting no change"}}, "atoms_in_the_cell": {"Ge": 49, "In": 20, "Se": 31}, "density_g_per_cm3": 5.449, "youngs_modulus_gpa": 52.417, "mean_coordination": 3.56, "mean_bond_length_angstrom": 2.592, "formation_energy_ev_per_atom": -0.152, "bulk_modulus_gpa": 40.979, "shear_modulus_gpa": 20.367, "failures": [], "structure_from_the_learned_potential": {"cubic_cell_side_angstrom": 13.702, "positions_angstrom": {"Ge": [[1.207, 9.601, 13.031], [12.211, 12.248, 10.245], [13.471, 7.796, 0.334], [1.416, 9.572, 10.603], [11.129, 4.638, 12.323], [11.486, 8.163, 10.534], [12.636, 6.597, 12.023], [5.503, 2.247, 10.797], [11.015, 8.751, 6.747], [7.265, 1.095, 1.187], [9.608, 5.099, 8.586], [8.024, 2.442, 10.901], [1.029, 5.715, 10.964], [5.188, 0.29, 9.324], [5.346, 6.575, 12.06], [13.292, 5.912, 7.75], [7.301, 13.5, 5.45], [10.727, 7.879, 4.452], [6.972, 0.998, 7.69], [9.076, 4.683, 10.955], [12.917, 9.973, 9.627], [4.62, 2.823, 13.046], [10.175, 4.601, 0.87], [7.203, 9.135, 5.577], [7.91, 6.558, 12.061], [9.091, 1.301, 8.94], [12.346, 2.542, 12.159], [2.332, 1.909, 4.862], [12.08, 12.303, 12.716], [9.155, 2.578, 2.087], [13.308, 9.437, 7.248], [0.571, 4.16, 9.154], [2.65, 13.306, 8.593], [9.915, 12.726, 9.432], [4.543, 3.883, 9.197], [3.518, 9.399, 0.159], [8.772, 10.442, 12.657], [2.275, 7.393, 9.707], [10.781, 2.903, 8.197], [11.2, 6.944, 8.464], [1.388, 7.686, 7.406], [10.961, 0.775, 13.224], [8.518, 0.849, 12.698], [4.909, 2.144, 1.765], [4.592, 6.37, 9.613], [8.453, 12.481, 11.37], [0.091, 0.151, 9.149], [12.744, 2.338, 9.708], [9.124, 8.519, 11.187]], "In": [[5.067, 4.975, 1.979], [2.573, 4.551, 12.708], [3.574, 7.457, 1.982], [7.77, 6.751, 7.317], [5.333, 10.024, 9.274], [10.182, 12.269, 3.07], [4.993, 12.273, 3.992], [11.889, 2.702, 5.766], [0.253, 3.602, 2.178], [0.156, 11.608, 5.96], [9.214, 5.716, 4.884], [3.691, 9.304, 6.871], [6.175, 2.536, 4.563], [9.616, 10.996, 7.436], [1.975, 11.752, 2.819], [7.023, 7.969, 2.273], [6.757, 10.289, 0.632], [1.591, 6.237, 5.16], [12.766, 8.645, 2.83], [2.97, 13.503, 12.583]], "Se": [[12.742, 0.015, 7.007], [2.776, 12.174, 6.379], [4.386, 11.549, 0.805], [1.475, 6.125, 0.932], [5.125, 9.039, 12.057], [2.496, 3.174, 8.085], [6.111, 12.238, 10.779], [11.89, 5.205, 2.383], [5.056, 9.285, 4.413], [7.678, 12.515, 2.158], [0.615, 11.89, 13.68], [1.674, 8.486, 3.703], [7.984, 8.916, 9.105], [2.848, 11.496, 10.319], [12.686, 5.383, 5.48], [13.626, 1.657, 4.032], [11.1, 1.066, 1.917], [8.933, 9.473, 3.733], [9.365, 3.051, 4.504], [12.713, 11.38, 3.446], [6.617, 4.063, 13.663], [8.987, 6.748, 0.597], [5.15, 6.72, 7.302], [6.995, 11.334, 6.773], [6.725, 5.87, 3.89], [9.761, 13.219, 5.513], [0.687, 2.455, 13.491], [2.504, 4.214, 3.756], [6.186, 3.32, 7.381], [2.913, 0.904, 2.586], [10.811, 10.655, 0.254]]}}, "structure_relaxed_by_dft": {"cubic_cell_side_angstrom": 13.627, "positions_angstrom": {"Ge": [[1.16, 9.628, 12.949], [12.11, 12.199, 10.185], [13.384, 7.796, 0.358], [1.451, 9.657, 10.529], [11.149, 4.592, 12.373], [11.474, 8.084, 10.445], [12.599, 6.565, 11.987], [5.582, 2.26, 10.71], [10.937, 8.686, 6.725], [7.257, 1.122, 1.224], [9.456, 5.06, 8.702], [8.062, 2.435, 10.895], [1.106, 5.771, 10.968], [5.13, 0.255, 9.322], [5.364, 6.475, 11.955], [13.181, 5.834, 7.767], [7.18, 13.473, 5.435], [10.641, 7.827, 4.415], [6.915, 0.97, 7.683], [9.109, 4.644, 11.056], [12.859, 9.944, 9.575], [4.649, 2.746, 12.974], [10.186, 4.593, 0.972], [7.072, 9.01, 5.481], [7.92, 6.522, 12.049], [9.031, 1.297, 8.875], [12.292, 2.481, 12.186], [2.433, 1.595, 4.839], [12.016, 12.192, 12.648], [9.181, 2.558, 2.154], [13.239, 9.397, 7.213], [0.556, 4.159, 9.239], [2.557, 13.545, 8.27], [9.8, 12.634, 9.369], [4.57, 3.94, 9.191], [3.434, 9.392, 0.215], [8.784, 10.351, 12.534], [2.335, 7.488, 9.681], [10.699, 2.964, 8.214], [11.066, 6.86, 8.397], [1.285, 7.56, 7.474], [10.915, 0.709, 13.214], [8.473, 0.838, 12.68], [4.944, 2.132, 1.799], [4.62, 6.468, 9.451], [8.344, 12.41, 11.336], [0.057, 0.213, 9.127], [12.618, 2.358, 9.742], [9.116, 8.429, 11.047]], "In": [[4.912, 5.065, 1.928], [2.612, 4.51, 12.686], [3.593, 7.564, 2.101], [7.645, 6.405, 7.266], [5.102, 9.722, 9.189], [10.056, 12.101, 3.063], [5.136, 12.246, 3.759], [11.944, 2.619, 5.836], [0.38, 3.603, 2.231], [13.567, 11.595, 5.871], [9.129, 5.692, 4.917], [3.425, 9.597, 6.513], [6.195, 2.82, 4.481], [9.389, 10.836, 7.45], [1.917, 11.546, 2.836], [6.967, 7.899, 2.209], [6.699, 10.128, 0.495], [1.804, 6.184, 5.221], [12.707, 8.564, 2.883], [3.144, 13.451, 12.37]], "Se": [[12.397, 13.608, 7.057], [2.469, 12.336, 5.707], [4.391, 11.515, 0.754], [1.486, 6.115, 0.989], [5.026, 8.946, 12.051], [2.482, 3.098, 8.197], [6.024, 12.092, 10.783], [11.899, 5.175, 2.498], [5.03, 9.3, 4.076], [7.579, 12.46, 2.074], [0.632, 11.935, 13.567], [1.665, 8.555, 3.812], [7.937, 8.772, 8.963], [2.81, 11.603, 10.07], [12.807, 5.241, 5.48], [0.01, 1.581, 4.002], [11.099, 1.034, 1.966], [8.883, 9.401, 3.626], [9.389, 3.013, 4.563], [12.652, 11.331, 3.344], [6.584, 4.108, 0.065], [9.027, 6.743, 0.664], [5.006, 6.718, 7.069], [6.778, 11.234, 6.687], [6.63, 5.75, 3.879], [9.619, 13.08, 5.504], [0.739, 2.391, 13.47], [2.693, 4.137, 3.763], [6.096, 3.287, 7.274], [3.037, 0.728, 2.533], [10.823, 10.46, 0.223]]}}, "run_times": ["melt and quench on a learned NEP in LAMMPS, and an anneal on PET-MAD-S 1.6, 6 runs (100 atoms): 989 to 1,045 s each on 4 vCPUs (AMD EPYC).", "r²SCAN+rVV10 relaxation in VASP, 6 runs (100 atoms): 353 to 732 s each on 16 vCPUs (AMD EPYC, Intel Xeon).", "r²SCAN response to a field in VASP, 2 runs (100 atoms): 1,623 to 2,855 s each on 16 vCPUs (AMD EPYC, Intel Xeon).", "r²SCAN+rVV10 force constants in VASP, 2 runs (100 atoms): 365 to 2,658 s each on 16 vCPUs (AMD EPYC, Intel Xeon).", "r²SCAN+rVV10 elastic constants in VASP, 6 runs (100 atoms): 846 to 1,307 s each on 16 vCPUs (AMD EPYC, Intel Xeon).", "HSE06 levels in VASP, 4 runs (100 atoms): 95 to 333 s each on 16 vCPUs (AMD EPYC, Intel Xeon).", "r²SCAN optical spectrum in VASP, 4 runs (100 atoms): 308 to 513 s each on 16 vCPUs (AMD EPYC).", "r²SCAN response to a field in VASP, with no result, 2 runs: 58 to 8,147 s each on 16 vCPUs (AMD EPYC, Intel Xeon)."]}